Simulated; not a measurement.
{"formula": "Y5Pb3", "space_group": "P6_3/mcm", "property": "relaxed structure and ground state", "method": {"name": "r²SCANh", "program": "dft", "in_general": "The crystal is relaxed with density functional theory in a plane-wave PAW code, using r²SCANh, a hybrid of r²SCAN with a tenth of exact exchange, with spin. DFT starts from a learned potential's guess (PET-MAD or PET-OMat) where that lies near the starting structure, and from the starting structure too where the guess goes far. A few collinear magnetic orders are tried wherever a moment survives, and the relaxation keeps the starting symmetry unless such an order lowers it. All this is at 0 K, for perfectly ordered crystals, without zero-point energy, spin–orbit coupling, a Hubbard U or long-range dispersion forces. Here r²SCAN relaxes each crystal first and searches its magnetic orders. r²SCANh then relaxes it again on a coarser k-mesh, and its energy is corrected to the usual mesh by the change that r²SCAN shows between the two. That leaves an error of about 2 meV per atom in an insulator, and up to 20 in a metal. Where both functionals give a crystal no moments and a gap of over 0.15 eV, and r²SCAN shows that the coarser mesh displaces its structure, that is corrected in the same way."}, "notes": ["r²SCANh began from r²SCAN's result, and ran on a coarser k-mesh. Its energy is corrected to the usual mesh by the change that r²SCAN shows between the two, which in a metal leaves it uncertain by 5 to 20 meV per atom."], "values": {"volume_Å3_per_atom": 29.32, "density_g_per_cm3": 7.55, "formation_energy_eV_per_atom": -0.784, "band_gap_eV": 0.0, "magnetic_order": "none"}, "structure": {"cell": {"a": 9.018, "c": 6.662}, "sites": [["Y", "4d", "1/3", "2/3", 0], ["Y", "6g", 0.2392, 0, 0.25], ["Pb", "6g", 0.6066, 0, 0.25]], "relaxed_in": "r²SCANh", "starting_structure": "a calculated one from the Materials Project", "before_relaxation": {"space_group": "P6_3/mcm", "cell": {"a": 9.034, "c": 6.658}, "sites": [["Y", "4d", "1/3", "2/3", 0], ["Y", "6g", 0.2389, 0, 0.25], ["Pb", "6g", 0.6065, 0, 0.25]]}}, "notes_on_the_results": {"notes": ["Relaxed Y₅Pb₃: space group P6_3/mcm, 16 atoms in the primitive cell, 29.32 Å³ per atom, 7.55 g/cm³", "Neighbours: Y1 has 6 Pb at 3.24 Å and 8 Y (2 at 3.33 and 6 at 3.88 Å). Y2 has 5 Pb (2 at 3.10, 1 at 3.31 and 2 at 3.61 Å) and 10 Y (2 at 3.74, 4 at 3.88 and 4 at 3.97 Å). Pb has 9 Y at 3.10 to 3.61 Å. The shortest Pb–Pb distance is 3.85 Å.", "Formation energy: −0.784 eV per atom, from hcp Y (space group P6_3/mmc, ferromagnetic in the lowest state that our search found in r²SCANh, unlike the real metal; the moments lower it by about 75 meV per atom) and fcc Pb (space group Fm-3m).", "Magnetism: no moments. r²SCAN gives moments, which didn't survive in r²SCANh. Weak ones can be lost as a run starts, so that isn't certain.", "r²SCAN had relaxed the crystal to 29.42 Å³ per atom.", "Band gap (r²SCANh): none, so it is a metal."]}, "run_times": {"this_calculation": ["r²SCAN single point, 9 runs (16 atoms): from 7 s (36 k-points) to 3.4 min (96 k-points, spin-polarised, light settings) on 4 vCPUs, summing to 9.9 min.", "r²SCAN single point, 5 runs: from 13 s (16 atoms, 288 k-points) to 1.7 min (32 atoms, 48 k-points, spin-polarised, light settings) on 16 vCPUs, summing to 3.6 min.", "r²SCAN relaxation (16 atoms, 96 k-points, 4 steps): 12 s on 16 vCPUs (Intel Xeon).", "r²SCANh single point, 3 runs (16 atoms, 36 k-points): from 2.0 min to 7.0 min (spin-polarised) on 16 vCPUs (AMD EPYC), summing to 16 min.", "r²SCANh relaxation (16 atoms, 36 k-points, 4 steps): 8.9 min on 16 vCPUs (Intel Xeon).", "Together these used 8.3 vCPU-hours."]}}